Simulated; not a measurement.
{"material": "amorphous In₅₅Zn₄₅ oxide", "nominal_atomic_percent": {"In": 24.18, "O": 56.04, "Zn": 19.78}, "how_its_cells_were_made": "The learned potential PET-MAD-S 1.6 cooled 6 melts of about 99 atoms (starting temperature 2900 to 3400 K) at 65 to 220 K/ps, with its pressure corrected to DFT's, to 45% of their starting temperature, and then to 300 K in a few ps. VASP, in r²SCAN+rVV10 without spin, then relaxed each glass's atoms and volume at 0 K. Springs kept the hot anions from pairing. So fast a quench leaves more disorder than a real glass has, and the composition may really crystallise or unmix.", "cell": "Number 5 of 6. One cell's values scatter about the glass's.", "atoms_in_the_cell": {"In": 24, "O": 55, "Zn": 19}, "structure": {"method": "A learned potential's quench, last relaxed in r²SCAN+rVV10 by our DFT code.", "cubic_cell_side_angstrom": 10.877, "positions_angstrom": {"In": [[4.41, 2.1, 3.09], [8.02, 6.46, 10.67], [10.31, 0.91, 9.7], [6.59, 10.01, 3.71], [1.71, 9.16, 10.4], [3.69, 6.62, 8.66], [5.42, 9.4, 8.34], [7.89, 1.72, 3.48], [9.75, 8.5, 7.69], [3.69, 8.58, 3.12], [8.99, 7.0, 4.66], [2.04, 8.73, 7.4], [9.55, 4.41, 2.74], [1.72, 3.71, 8.68], [0.36, 6.33, 10.61], [4.9, 10.48, 0.89], [1.56, 6.16, 5.48], [9.7, 9.61, 1.65], [7.36, 1.69, 0.33], [1.91, 0.6, 1.71], [0.46, 9.32, 4.61], [6.6, 7.15, 2.55], [5.87, 4.23, 8.46], [0.4, 0.64, 6.89]], "O": [[9.33, 0.98, 7.75], [3.02, 4.91, 4.59], [8.7, 6.94, 6.69], [8.79, 2.54, 9.85], [7.69, 9.39, 8.1], [5.72, 2.68, 10.11], [6.02, 10.66, 10.03], [8.87, 4.12, 6.67], [10.8, 4.64, 9.34], [6.11, 0.98, 2.15], [10.63, 5.49, 4.37], [6.37, 3.1, 4.2], [7.86, 5.46, 3.63], [9.51, 2.82, 4.16], [10.08, 8.14, 3.31], [7.08, 0.55, 5.23], [0.33, 8.18, 0.82], [0.48, 7.74, 6.35], [1.87, 7.15, 9.44], [7.2, 8.1, 4.3], [8.45, 10.67, 2.95], [1.93, 10.28, 5.99], [0.45, 10.77, 3.06], [5.98, 5.34, 6.44], [5.63, 7.39, 8.68], [2.16, 2.35, 2.95], [4.89, 0.2, 7.28], [3.74, 1.31, 1.03], [4.66, 6.71, 3.47], [1.92, 7.87, 3.93], [3.97, 2.02, 5.18], [2.31, 3.56, 10.65], [6.46, 5.83, 1.01], [1.04, 1.74, 8.56], [2.98, 9.54, 1.3], [8.79, 0.07, 0.08], [9.62, 7.11, 9.3], [3.39, 9.19, 8.97], [9.6, 5.5, 0.89], [6.54, 2.51, 7.51], [0.81, 2.1, 5.47], [4.44, 10.27, 4.1], [7.92, 3.1, 1.78], [5.58, 8.93, 2.06], [0.67, 0.0, 0.21], [10.7, 2.98, 1.62], [1.71, 5.7, 1.68], [0.44, 9.7, 8.56], [8.05, 8.34, 0.73], [1.32, 4.43, 6.73], [3.84, 4.57, 8.57], [7.53, 5.34, 8.95], [3.3, 7.12, 6.62], [9.9, 9.97, 6.01], [4.53, 3.9, 1.99]], "Zn": [[7.79, 9.53, 10.09], [4.08, 3.1, 0.17], [5.82, 1.96, 5.81], [10.52, 3.74, 5.72], [9.91, 3.7, 10.86], [7.36, 4.41, 5.33], [4.54, 5.99, 5.35], [5.49, 1.32, 8.73], [3.41, 5.37, 2.68], [6.97, 6.75, 7.45], [8.17, 10.75, 6.63], [6.43, 4.26, 2.2], [8.48, 2.69, 7.91], [0.71, 7.11, 2.52], [0.22, 1.79, 3.6], [3.69, 0.15, 5.7], [9.42, 5.43, 8.08], [2.41, 3.2, 5.31], [1.6, 3.71, 1.54]]}}, "density": {"method": "The volume that VASP's r²SCAN+rVV10 gave after the learned potential's quench.", "known_error": "It was 4% from the measured density (root mean square) in 45 oxide glasses and dense films.", "g_per_cm3": 6.29}, "thermal_conductivity": {"method": "Calculated by the harmonic theory of Allen and Feldman, in r²SCAN+rVV10 without spin, by our plane-wave PAW DFT code. That relaxed the cell's atoms again at its volume, to 0.003 eV/Å, and found its force constants by perturbation theory, at 500 eV and Γ. They were interpolated to 4×4×4 wavevectors, with the long-ranged forces of the Born charges. A mode's diffusivity sums its couplings to the others by the heat flux, and we gave that sum's delta function a Gaussian's standard deviation of 0.97 meV, which is four spacings of the lower half of the modes. The modes have Bose–Einstein statistics, and the structure is frozen at every temperature. Anharmonicity, the long free paths of sound waves, any electrons' heat and a film's interfaces are left out.", "known_error": "It usually reads low, and it failed its check on films. For about 55 bulk oxide glasses at room temperature, it gave a median 0.8 of the measured value, and 0.65 to 1.1 for eight in ten. About a quarter of those were measured as diffusivities, which we multiplied by our own heat capacities. For 19 oxide and nitride films the median was 0.8 too, but that range was 0.5 to 1.6, and it predicted the changes between one laboratory's films no better than assuming none. In–Zn and In–Ga–Zn oxides read 0.45 to 0.75, and no oxide of Hf or Zr could be checked. Other temperatures are nearly unchecked, and the cold values can be much lower still, as Si₃N₄'s was at 100 K.", "at_300_k_w_per_m_k": 0.78, "along_x_y_and_z_at_300_k_w_per_m_k": [0.811, 0.784, 0.746], "by_temperature_w_per_m_k": {"100 K": 0.462, "150 K": 0.593, "200 K": 0.682, "250 K": 0.741, "300 K": 0.78, "400 K": 0.828, "500 K": 0.853, "600 K": 0.867}}, "dielectric_response": {"method": "Perturbation theory in r²SCAN+rVV10 by our DFT code, on a shifted 2×2×2 mesh, with the ions' part from the harmonic modes at Γ. One soft mode can dominate that part in a cell.", "known_error": "These weren't themselves checked against measurements. In 356 oxide cells both constants were a median 2% above those of a method in VASP, whose static constant erred by about 25% against measured oxides. That one was 1.6 to 1.8 times too high for five of nine films with much La or Zr, and only 0.4 to 0.6 of the four highest measured constants, those of Nb₂O₅, SrTa₂O₆, LaLuO₃ and a bismuth borate.", "electronic_dielectric_constant": 4.45, "static_dielectric_constant": 14.3, "mean_born_charges_e": {"In": 3.19, "O": -2.12, "Zn": 2.12}}, "notes_on_the_results": {"remarks": ["2 of the 6 melts showed Bragg peaks at first, and ended amorphous only when cooled again, faster."]}, "run_times": ["r²SCAN+rVV10 relaxation, perturbation theory with a field and Allen–Feldman sums in our DFT code (98 atoms): 638 s on 16 vCPUs (AMD EPYC)."]}